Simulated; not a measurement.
{"material": "amorphous Al₀.₆B₀.₄O₀.₉₁N₀.₃₉ on Ge", "family": "amorphous insulators on silicon, germanium and other cubic channels", "design": {"channel": "Ge", "host": "Al", "guest": "B", "share": 0.4, "nitrogen": 0.3}, "what": "one periodic stack of amorphous Al₀.₆B₀.₄O₀.₉₁N₀.₃₉ and Ge(001), with two interfaces", "formula": "Al43B29Ge88N32O76", "method": "A stack is periodic, with two abrupt interfaces on Ge(001), and has no native oxide, interlayer, hydrogen or fixed charge. The insulator has just enough extra anions to take the electrons of the faces' cut bonds. The insulator was melted and quenched between the faces by the learned potential PET-MAD, with every mass set to 25 u, under restraints that keep the channel whole, its back bonds free of anions, the anions apart and the film unpolarised. Then r²SCAN relaxed it for up to about eight steps at one k-point, with the channel's inner planes held, and lined up the two sides by the potentials at their atoms. The insulator's edges are medians over 6 cells of the glass alone, which PET-MAD quenched and r²SCAN relaxed. They are from PBE0 with 1/ε∞ of exact exchange, in one snapshot of PET-MAD's zero-point and 300 K vibrations. The channel's edges are HSE06's at r²SCAN's lattice, with the valence edge raised as spin–orbit coupling raises r²SCAN's. The code is our DFT code, but for the channel's lattice and spin–orbit shift and the glass's ε∞, which are VASP's.", "check_against_measurements": {"summary": "This method failed its check, against internal photoemission from one group on 12 channels and photoemission from seven groups on silicon. Between channels, a change in the insulator's conduction edge over the channel's valence edge was 0.68 eV off (root mean square), where 0.5 was allowed and predicting no change gives 0.70. A change of insulator was 0.69 eV off for electrons, against 0.64, and 0.87 for holes, against 0.92. Without silica, both were about twice as far off as predicting no change. Against internal photoemission, the conduction edges of insulators other than silica lay 0.5 eV too low on silicon, on average, and 0.5 eV too high on germanium. Barriers for holes were 0.7 eV too high on average, and Al₂O₃'s and HfO₂'s on silicon 0.9 to 2.3 eV too high. Nine of the alloy channels weren't compared, SiGe among them. The channel's gap, which the barrier for electrons subtracts, is unchecked, as are the density, the permittivity and the bonds.", "properties": {}}, "caveats": ["The potential feels no long-range field, and it sets where the ions near the interface end up, and so the interface's dipole. Melting eight pairs again in r²SCAN moved their mean barriers by up to 0.7 eV, and the standard errors leave that out.", "A stack has a gap if r²SCAN gives it over 0.3 eV at its one k-point. The others are averaged in, and the mean is unsound if they are the majority.", "By our own rule, a cell is partly crystallised if its cations' strongest Bragg peak is over half a perfect crystal's. Glassy ones have 0.15 to 0.4 of it, and some lie between.", "The hybrid's gaps of these glasses can miss those of real films by about 2 eV either way. Silica's is 9.9 eV against a measured 8.9 (Afanas'ev and Stesmans, 2000)."], "against_photoemission": "This very pair wasn't compared. In the check's Al₂O₃ on Ge, the insulator's conduction edge over the channel's valence edge is 0.58 eV above one group's measured value, and the barrier for holes is 0.48 eV above what follows from that group's gap of the insulator. Nitrogen moves the valence edge, and this design may miss by another amount.", "this_stack": {"electron_barrier_ev": null, "hole_barrier_ev": null, "r2scan_gap_at_one_k_point_ev": 0.01}, "mean_of_all_stacks": {"electron_barrier_ev": null, "hole_barrier_ev": null, "percent_with_a_gap": 0.0}, "partly_crystallised": false, "strongest_bragg_peak_of_the_cations": 0.155, "mean_atom_of_the_channel_faces": {"bonds_to_insulator_anions": 1.75, "bonds_to_insulator_cations": 0.188, "bonds_along_the_face": 0.25, "share_with_under_four_bonds": 0.0}, "largest_force_left_ev_angstrom": 0.153, "quench_ps": 13.8, "structure_from_learned_potential": {"lattice_angstrom": [[11.361, 0.0, 0.0], [0.0, 11.361, 0.0], [0.0, 0.0, 32.157]], "sites_fractional": [["Ge", 0.9834, 0.9891, 0.4478], ["Ge", 0.2817, 0.2772, 0.4458], ["Ge", 0.0526, 0.5543, 0.4297], ["Ge", 0.1988, 0.7166, 0.4315], ["Ge", 0.5118, 0.9858, 0.4518], ["Ge", 0.7844, 0.2733, 0.4414], ["Ge", 0.4612, 0.5051, 0.4458], ["Ge", 0.7854, 0.7684, 0.4495], ["Ge", 0.1416, 0.3805, 0.3968], ["Ge", 0.3912, 0.1254, 0.404], ["Ge", 0.1187, 0.8884, 0.3971], ["Ge", 0.3688, 0.6326, 0.3937], ["Ge", 0.623, 0.3885, 0.4045], ["Ge", 0.8864, 0.1295, 0.3976], ["Ge", 0.6421, 0.8779, 0.4026], ["Ge", 0.8788, 0.636, 0.3966], ["Ge", 0.0093, 0.2553, 0.3542], ["Ge", 0.2579, 0.0076, 0.3564], ["Ge", 0.0017, 0.7582, 0.3519], ["Ge", 0.2551, 0.5024, 0.3502], ["Ge", 0.5074, 0.2542, 0.3572], ["Ge", 0.7548, 0.0042, 0.3549], ["Ge", 0.5083, 0.7583, 0.3559], ["Ge", 0.7502, 0.5026, 0.356], ["Ge", 0.125, 0.125, 0.3091], ["Ge", 0.375, 0.375, 0.3091], ["Ge", 0.125, 0.625, 0.3091], ["Ge", 0.375, 0.875, 0.3091], ["Ge", 0.625, 0.125, 0.3091], ["Ge", 0.875, 0.375, 0.3091], ["Ge", 0.625, 0.625, 0.3091], ["Ge", 0.875, 0.875, 0.3091], ["Ge", 0.0, 0.0, 0.265], ["Ge", 0.25, 0.25, 0.265], ["Ge", 0.0, 0.5, 0.265], ["Ge", 0.25, 0.75, 0.265], ["Ge", 0.5, 0.0, 0.265], ["Ge", 0.75, 0.25, 0.265], ["Ge", 0.5, 0.5, 0.265], ["Ge", 0.75, 0.75, 0.265], ["Ge", 0.125, 0.375, 0.2208], ["Ge", 0.375, 0.125, 0.2208], ["Ge", 0.125, 0.875, 0.2208], ["Ge", 0.375, 0.625, 0.2208], ["Ge", 0.625, 0.375, 0.2208], ["Ge", 0.875, 0.125, 0.2208], ["Ge", 0.625, 0.875, 0.2208], ["Ge", 0.875, 0.625, 0.2208], ["Ge", 0.0, 0.25, 0.1766], ["Ge", 0.25, 0.0, 0.1766], ["Ge", 0.0, 0.75, 0.1766], ["Ge", 0.25, 0.5, 0.1766], ["Ge", 0.5, 0.25, 0.1766], ["Ge", 0.75, 0.0, 0.1766], ["Ge", 0.5, 0.75, 0.1766], ["Ge", 0.75, 0.5, 0.1766], ["Ge", 0.125, 0.125, 0.1325], ["Ge", 0.375, 0.375, 0.1325], ["Ge", 0.125, 0.625, 0.1325], ["Ge", 0.375, 0.875, 0.1325], ["Ge", 0.625, 0.125, 0.1325], ["Ge", 0.875, 0.375, 0.1325], ["Ge", 0.625, 0.625, 0.1325], ["Ge", 0.875, 0.875, 0.1325], ["Ge", 0.9958, 0.0015, 0.0906], ["Ge", 0.2489, 0.2537, 0.0908], ["Ge", 0.0013, 0.5014, 0.0853], ["Ge", 0.2471, 0.7487, 0.0901], ["Ge", 0.5053, 0.0039, 0.0876], ["Ge", 0.7454, 0.2598, 0.085], ["Ge", 0.5006, 0.5065, 0.0895], ["Ge", 0.747, 0.7542, 0.0852], ["Ge", 0.1383, 0.3777, 0.0428], ["Ge", 0.3843, 0.1422, 0.0483], ["Ge", 0.13, 0.8836, 0.0497], ["Ge", 0.3783, 0.635, 0.0465], ["Ge", 0.6291, 0.4063, 0.0403], ["Ge", 0.8829, 0.1316, 0.0452], ["Ge", 0.6177, 0.8817, 0.0382], ["Ge", 0.8835, 0.6388, 0.0411], ["Ge", 0.0527, 0.2118, 0.0046], ["Ge", 0.2562, 0.0128, 0.0098], ["Ge", 0.9985, 0.7853, 0.0001], ["Ge", 0.3046, 0.4701, 0.0038], ["Ge", 0.4693, 0.3009, 0.0041], ["Ge", 0.778, 0.9906, 0.9983], ["Ge", 0.4452, 0.797, 0.9991], ["Ge", 0.7593, 0.5405, 0.9892], ["N", 0.0952, 0.7819, 0.5434], ["O", 0.0287, 0.5175, 0.4832], ["O", 0.3004, 0.4829, 0.7231], ["O", 0.9841, 0.2637, 0.6608], ["O", 0.364, 0.8971, 0.7502], ["B", 0.424, 0.7922, 0.5693], ["O", 0.2484, 0.5454, 0.9598], ["N", 0.3385, 0.9058, 0.9787], ["Al", 0.7201, 0.0851, 0.8021], ["O", 0.7121, 0.4731, 0.7861], ["O", 0.9914, 0.0083, 0.686], ["O", 0.5741, 0.4781, 0.5453], ["O", 0.5703, 0.0525, 0.4964], ["N", 0.3196, 0.7338, 0.5511], ["N", 0.3022, 0.666, 0.8344], ["O", 0.8115, 0.04, 0.9396], ["Al", 0.9969, 0.3, 0.8781], ["O", 0.9664, 0.368, 0.5265], ["B", 0.1048, 0.8765, 0.8208], ["O", 0.8857, 0.8286, 0.5652], ["B", 0.9369, 0.1313, 0.8249], ["B", 0.0335, 0.3576, 0.7608], ["Al", 0.4067, 0.7409, 0.4982], ["O", 0.0551, 0.1511, 0.8159], ["Al", 0.6958, 0.025, 0.617], ["B", 0.38, 0.6355, 0.8053], ["O", 0.0526, 0.8058, 0.6406], ["O", 0.685, 0.7711, 0.904], ["N", 0.2029, 0.1252, 0.5449], ["Al", 0.223, 0.3265, 0.8731], ["O", 0.6864, 0.6433, 0.8227], ["N", 0.4808, 0.5996, 0.4902], ["B", 0.8874, 0.7755, 0.7408], ["Al", 0.2737, 0.3373, 0.7408], ["O", 0.1307, 0.0081, 0.606], ["B", 0.7674, 0.6858, 0.9071], ["N", 0.2651, 0.7758, 0.8969], ["Al", 0.2197, 0.8435, 0.7664], ["O", 0.007, 0.4685, 0.9739], ["Al", 0.0971, 0.7543, 0.8971], ["O", 0.2555, 0.024, 0.8971], ["Al", 0.9798, 0.8786, 0.522], ["O", 0.7004, 0.243, 0.8], ["Al", 0.0103, 0.7429, 0.5906], ["O", 0.4673, 0.6088, 0.8888], ["Al", 0.6674, 0.3089, 0.8489], ["N", 0.4582, 0.6064, 0.7773], ["O", 0.1809, 0.6904, 0.7568], ["B", 0.1396, 0.109, 0.5859], ["N", 0.4516, 0.0635, 0.8228], ["Al", 0.4778, 0.4535, 0.8852], ["Al", 0.0163, 0.1646, 0.7025], ["N", 0.3842, 0.2742, 0.55], ["O", 0.7079, 0.9946, 0.6743], ["N", 0.0976, 0.3992, 0.8499], ["B", 0.769, 0.8007, 0.5788], ["O", 0.913, 0.3955, 0.9113], ["N", 0.8071, 0.8751, 0.7424], ["Al", 0.2959, 0.6024, 0.8908], ["O", 0.9248, 0.3392, 0.7756], ["O", 0.5159, 0.339, 0.8479], ["B", 0.6905, 0.8896, 0.7549], ["O", 0.101, 0.638, 0.6825], ["O", 0.1793, 0.1789, 0.472], ["Al", 0.669, 0.494, 0.6904], ["O", 0.377, 0.3146, 0.778], ["Al", 0.1208, 0.9528, 0.6584], ["N", 0.8974, 0.8936, 0.978], ["N", 0.0509, 0.0201, 0.4989], ["O", 0.5187, 0.7735, 0.5427], ["O", 0.7104, 0.8765, 0.6018], ["B", 0.2061, 0.7581, 0.5291], ["O", 0.6196, 0.6095, 0.7213], ["O", 0.3694, 0.6718, 0.6933], ["O", 0.2317, 0.1027, 0.7851], ["O", 0.3245, 0.4387, 0.8883], ["O", 0.2424, 0.741, 0.4858], ["B", 0.0798, 0.5204, 0.8566], ["N", 0.8946, 0.8687, 0.4715], ["O", 0.1686, 0.1119, 0.6794], ["Al", 0.3337, 0.9061, 0.9208], ["O", 0.8532, 0.1494, 0.7165], ["O", 0.5208, 0.8444, 0.8317], ["N", 0.6387, 0.2696, 0.5542], ["O", 0.5377, 0.2243, 0.9602], ["O", 0.0792, 0.4663, 0.7528], ["Al", 0.4943, 0.926, 0.786], ["O", 0.4525, 0.9829, 0.6915], ["Al", 0.7456, 0.2288, 0.688], ["Al", 0.6151, 0.6441, 0.5266], ["O", 0.7305, 0.5215, 0.6435], ["B", 0.3041, 0.6246, 0.5792], ["B", 0.2586, 0.1767, 0.6852], ["O", 0.5938, 0.1958, 0.7004], ["O", 0.8044, 0.3919, 0.973], ["O", 0.9396, 0.768, 0.7002], ["N", 0.1089, 0.2527, 0.7481], ["Al", 0.0469, 0.608, 0.7728], ["B", 0.9569, 0.4236, 0.4884], ["B", 0.5953, 0.2914, 0.9313], ["B", 0.1318, 0.164, 0.7832], ["N", 0.6339, 0.0075, 0.7611], ["N", 0.4247, 0.8515, 0.609], ["O", 0.485, 0.906, 0.9068], ["O", 0.6814, 0.0477, 0.8569], ["Al", 0.5874, 0.0429, 0.707], ["O", 0.3225, 0.5188, 0.5624], ["N", 0.7806, 0.4395, 0.5593], ["B", 0.3569, 0.9261, 0.7071], ["O", 0.0603, 0.7201, 0.9537], ["Al", 0.1364, 0.0927, 0.9232], ["B", 0.4773, 0.9592, 0.6078], ["N", 0.5327, 0.0599, 0.6017], ["N", 0.7533, 0.5843, 0.9361], ["Al", 0.6784, 0.1334, 0.5217], ["N", 0.3368, 0.2537, 0.6945], ["Al", 0.7779, 0.3482, 0.7663], ["O", 0.6023, 0.8088, 0.7601], ["Al", 0.0977, 0.5621, 0.9466], ["Al", 0.4522, 0.5566, 0.7217], ["Al", 0.485, 0.296, 0.6792], ["O", 0.2783, 0.6531, 0.6185], ["B", 0.9191, 0.9721, 0.9431], ["O", 0.5675, 0.411, 0.928], ["N", 0.1585, 0.1098, 0.9804], ["Al", 0.4233, 0.2316, 0.8187], ["O", 0.9656, 0.2596, 0.9631], ["O", 0.4251, 0.8677, 0.4676], ["B", 0.2762, 0.7822, 0.851], ["N", 0.3693, 0.392, 0.4726], ["O", 0.9424, 0.6126, 0.6011], ["B", 0.294, 0.2043, 0.5465], ["O", 0.7635, 0.0851, 0.5663], ["B", 0.6624, 0.396, 0.5521], ["B", 0.8902, 0.3795, 0.5577], ["O", 0.0955, 0.2158, 0.5994], ["N", 0.9153, 0.7008, 0.7736], ["O", 0.7166, 0.6873, 0.4879], ["Al", 0.2879, 0.0524, 0.8366], ["Al", 0.7671, 0.2315, 0.5877], ["Al", 0.3309, 0.7675, 0.6511], ["O", 0.019, 0.5859, 0.8267], ["Al", 0.4126, 0.4371, 0.5294], ["N", 0.2419, 0.8828, 0.8254], ["O", 0.8629, 0.6817, 0.8816], ["Al", 0.5048, 0.2204, 0.5853], ["O", 0.7257, 0.4552, 0.8585], ["B", 0.003, 0.2597, 0.6205], ["B", 0.7127, 0.529, 0.8233], ["N", 0.0322, 0.825, 0.8511], ["N", 0.2553, 0.8843, 0.6837], ["O", 0.7234, 0.6856, 0.5705], ["O", 0.4965, 0.7159, 0.9583], ["O", 0.0805, 0.9013, 0.7795], ["O", 0.7509, 0.3685, 0.7121], ["N", 0.6913, 0.2605, 0.9044], ["Al", 0.7585, 0.4296, 0.915], ["Al", 0.8452, 0.9901, 0.7053], ["O", 0.0159, 0.9914, 0.9214], ["O", 0.5217, 0.436, 0.6961], ["O", 0.8893, 0.3861, 0.4558], ["N", 0.8941, 0.1847, 0.8624], ["O", 0.7761, 0.1887, 0.4858], ["Al", 0.6125, 0.6583, 0.7735], ["Al", 0.2279, 0.613, 0.7111], ["B", 0.0298, 0.7301, 0.676], ["Al", 0.7762, 0.1263, 0.8937], ["B", 0.1423, 0.106, 0.5043], ["Al", 0.54, 0.9725, 0.8606], ["O", 0.1245, 0.2354, 0.9038], ["O", 0.7461, 0.1804, 0.6365], ["O", 0.8707, 0.0657, 0.7989], ["O", 0.3026, 0.2119, 0.8524], ["Al", 0.5352, 0.7464, 0.906], ["O", 0.9091, 0.3038, 0.5933], ["B", 0.931, 0.3797, 0.9568], ["N", 0.1223, 0.5896, 0.8916], ["Al", 0.7981, 0.5666, 0.5992], ["Al", 0.922, 0.7174, 0.8323], ["O", 0.5071, 0.3057, 0.6275]]}, "structure_after_r2scan": {"lattice_angstrom": [[11.361, 0.0, 0.0], [0.0, 11.361, 0.0], [0.0, 0.0, 32.157]], "sites_fractional": [["Ge", 0.9763, 0.9793, 0.4464], ["Ge", 0.2759, 0.2662, 0.4466], ["Ge", 0.0484, 0.5473, 0.4298], ["Ge", 0.1943, 0.7091, 0.4298], ["Ge", 0.5027, 0.9758, 0.4496], ["Ge", 0.7809, 0.2676, 0.4417], ["Ge", 0.4567, 0.4943, 0.4452], ["Ge", 0.7807, 0.7575, 0.4478], ["Ge", 0.1361, 0.3726, 0.3973], ["Ge", 0.3863, 0.1202, 0.4025], ["Ge", 0.1161, 0.8832, 0.3966], ["Ge", 0.3647, 0.6237, 0.3934], ["Ge", 0.6196, 0.382, 0.4047], ["Ge", 0.8816, 0.1243, 0.3975], ["Ge", 0.6363, 0.8698, 0.4009], ["Ge", 0.8765, 0.6277, 0.395], ["Ge", 0.0053, 0.2503, 0.3541], ["Ge", 0.254, 0.0036, 0.3558], ["Ge", 0.9987, 0.7545, 0.3519], ["Ge", 0.2494, 0.4957, 0.3504], ["Ge", 0.5047, 0.2504, 0.357], ["Ge", 0.7509, 0.0001, 0.3549], ["Ge", 0.5031, 0.7517, 0.3554], ["Ge", 0.7458, 0.498, 0.3556], ["Ge", 0.125, 0.125, 0.3091], ["Ge", 0.375, 0.375, 0.3091], ["Ge", 0.125, 0.625, 0.3091], ["Ge", 0.375, 0.875, 0.3091], ["Ge", 0.625, 0.125, 0.3091], ["Ge", 0.875, 0.375, 0.3091], ["Ge", 0.625, 0.625, 0.3091], ["Ge", 0.875, 0.875, 0.3091], ["Ge", 0.0, 0.0, 0.265], ["Ge", 0.25, 0.25, 0.265], ["Ge", 0.0, 0.5, 0.265], ["Ge", 0.25, 0.75, 0.265], ["Ge", 0.5, 0.0, 0.265], ["Ge", 0.75, 0.25, 0.265], ["Ge", 0.5, 0.5, 0.265], ["Ge", 0.75, 0.75, 0.265], ["Ge", 0.125, 0.375, 0.2208], ["Ge", 0.375, 0.125, 0.2208], ["Ge", 0.125, 0.875, 0.2208], ["Ge", 0.375, 0.625, 0.2208], ["Ge", 0.625, 0.375, 0.2208], ["Ge", 0.875, 0.125, 0.2208], ["Ge", 0.625, 0.875, 0.2208], ["Ge", 0.875, 0.625, 0.2208], ["Ge", 0.0, 0.25, 0.1766], ["Ge", 0.25, 0.0, 0.1766], ["Ge", 0.0, 0.75, 0.1766], ["Ge", 0.25, 0.5, 0.1766], ["Ge", 0.5, 0.25, 0.1766], ["Ge", 0.75, 0.0, 0.1766], ["Ge", 0.5, 0.75, 0.1766], ["Ge", 0.75, 0.5, 0.1766], ["Ge", 0.125, 0.125, 0.1325], ["Ge", 0.375, 0.375, 0.1325], ["Ge", 0.125, 0.625, 0.1325], ["Ge", 0.375, 0.875, 0.1325], ["Ge", 0.625, 0.125, 0.1325], ["Ge", 0.875, 0.375, 0.1325], ["Ge", 0.625, 0.625, 0.1325], ["Ge", 0.875, 0.875, 0.1325], ["Ge", 0.9945, 0.9997, 0.09], ["Ge", 0.2477, 0.2522, 0.0905], ["Ge", 0.9996, 0.4985, 0.0852], ["Ge", 0.2456, 0.7484, 0.0902], ["Ge", 0.5032, 0.0033, 0.0877], ["Ge", 0.7447, 0.2587, 0.0851], ["Ge", 0.4991, 0.5068, 0.0889], ["Ge", 0.7458, 0.752, 0.085], ["Ge", 0.1317, 0.3708, 0.0419], ["Ge", 0.3767, 0.1345, 0.0473], ["Ge", 0.1223, 0.8744, 0.0482], ["Ge", 0.3687, 0.6283, 0.0458], ["Ge", 0.621, 0.3965, 0.0397], ["Ge", 0.877, 0.1264, 0.0446], ["Ge", 0.6088, 0.875, 0.0384], ["Ge", 0.8736, 0.6264, 0.0398], ["Ge", 0.045, 0.2028, 0.0031], ["Ge", 0.2487, 0.0032, 0.0081], ["Ge", 0.988, 0.7717, 0.9998], ["Ge", 0.2944, 0.4644, 0.0022], ["Ge", 0.4602, 0.2928, 0.0035], ["Ge", 0.7708, 0.9816, 0.9995], ["Ge", 0.4365, 0.788, 0.9987], ["Ge", 0.7464, 0.524, 0.9882], ["N", 0.086, 0.7584, 0.5408], ["O", 0.0242, 0.5128, 0.4832], ["O", 0.2791, 0.4563, 0.7193], ["O", 0.9703, 0.2394, 0.6582], ["O", 0.3429, 0.8752, 0.7471], ["B", 0.4163, 0.7726, 0.5671], ["O", 0.233, 0.5338, 0.9576], ["N", 0.3286, 0.8941, 0.9766], ["Al", 0.7003, 0.0597, 0.8], ["O", 0.6912, 0.4427, 0.7846], ["O", 0.9719, 0.9805, 0.6826], ["O", 0.5601, 0.4556, 0.5402], ["O", 0.565, 0.04, 0.4934], ["N", 0.3129, 0.7137, 0.5481], ["N", 0.2826, 0.6415, 0.8334], ["O", 0.7966, 0.023, 0.9393], ["Al", 0.9749, 0.2764, 0.8769], ["O", 0.9607, 0.362, 0.5262], ["B", 0.0861, 0.8517, 0.8188], ["O", 0.8752, 0.8036, 0.5613], ["B", 0.9171, 0.1072, 0.823], ["B", 0.0121, 0.3313, 0.7576], ["Al", 0.4003, 0.7327, 0.4955], ["O", 0.0345, 0.1304, 0.8135], ["Al", 0.685, 0.003, 0.6134], ["B", 0.3568, 0.6105, 0.8029], ["O", 0.0344, 0.7782, 0.6376], ["O", 0.6655, 0.7469, 0.9006], ["N", 0.1943, 0.0993, 0.5443], ["Al", 0.2038, 0.3047, 0.8711], ["O", 0.6662, 0.6195, 0.8181], ["N", 0.4857, 0.6019, 0.4839], ["B", 0.866, 0.7508, 0.7363], ["Al", 0.2534, 0.3106, 0.737], ["O", 0.1111, 0.9818, 0.6032], ["B", 0.7495, 0.6637, 0.9042], ["N", 0.2444, 0.7543, 0.8951], ["Al", 0.202, 0.8183, 0.7638], ["O", 0.9885, 0.4514, 0.972], ["Al", 0.0775, 0.7346, 0.8959], ["O", 0.238, 0.0038, 0.8948], ["Al", 0.9732, 0.8596, 0.5199], ["O", 0.6798, 0.2169, 0.7983], ["Al", 0.9977, 0.7153, 0.587], ["O", 0.4466, 0.5867, 0.8896], ["Al", 0.6464, 0.2876, 0.8463], ["N", 0.4338, 0.5795, 0.7747], ["O", 0.1649, 0.6653, 0.7537], ["B", 0.1251, 0.0834, 0.584], ["N", 0.4311, 0.042, 0.8202], ["Al", 0.4581, 0.4316, 0.8838], ["Al", 0.9983, 0.1374, 0.6991], ["N", 0.3752, 0.2473, 0.5475], ["O", 0.6905, 0.9711, 0.6707], ["N", 0.0756, 0.3796, 0.8492], ["B", 0.759, 0.779, 0.5755], ["O", 0.8927, 0.3735, 0.9096], ["N", 0.7859, 0.849, 0.7383], ["Al", 0.2764, 0.5805, 0.8901], ["O", 0.904, 0.3115, 0.7728], ["O", 0.494, 0.3172, 0.8463], ["B", 0.6684, 0.8655, 0.751], ["O", 0.0794, 0.6111, 0.6807], ["O", 0.1749, 0.1636, 0.4717], ["Al", 0.6491, 0.4683, 0.6879], ["O", 0.3557, 0.2894, 0.7749], ["Al", 0.1021, 0.9249, 0.6553], ["N", 0.8878, 0.8829, 0.9791], ["N", 0.0454, 0.0029, 0.4975], ["O", 0.5108, 0.7629, 0.5401], ["O", 0.7023, 0.8551, 0.5987], ["B", 0.1982, 0.7384, 0.5268], ["O", 0.6, 0.5819, 0.7197], ["O", 0.352, 0.6449, 0.6893], ["O", 0.2075, 0.073, 0.7821], ["O", 0.3043, 0.4159, 0.8873], ["O", 0.236, 0.7279, 0.4837], ["B", 0.0598, 0.5021, 0.8543], ["N", 0.8882, 0.8583, 0.4692], ["O", 0.1494, 0.0837, 0.6771], ["Al", 0.3151, 0.8854, 0.9184], ["O", 0.8356, 0.1236, 0.7133], ["O", 0.5021, 0.8227, 0.8257], ["N", 0.6276, 0.2482, 0.5519], ["O", 0.5218, 0.2099, 0.9599], ["O", 0.0566, 0.4412, 0.7506], ["Al", 0.4729, 0.9082, 0.7815], ["O", 0.4336, 0.9567, 0.6881], ["Al", 0.7271, 0.2035, 0.6853], ["Al", 0.6083, 0.6322, 0.5225], ["O", 0.7088, 0.4991, 0.6407], ["B", 0.2928, 0.6039, 0.576], ["B", 0.2395, 0.149, 0.6824], ["O", 0.5749, 0.1702, 0.6969], ["O", 0.7866, 0.3742, 0.9716], ["O", 0.9154, 0.7394, 0.6959], ["N", 0.0899, 0.2278, 0.7453], ["Al", 0.0312, 0.5843, 0.7688], ["B", 0.952, 0.4185, 0.4885], ["B", 0.579, 0.2718, 0.9295], ["B", 0.11, 0.1388, 0.7802], ["N", 0.6151, 0.9842, 0.7578], ["N", 0.414, 0.8263, 0.6077], ["O", 0.4645, 0.8777, 0.9026], ["O", 0.6617, 0.0214, 0.8549], ["Al", 0.5681, 0.0174, 0.7028], ["O", 0.315, 0.4979, 0.5599], ["N", 0.7669, 0.4183, 0.5568], ["B", 0.3369, 0.901, 0.7036], ["O", 0.0429, 0.7036, 0.9523], ["Al", 0.121, 0.0744, 0.9215], ["B", 0.4667, 0.9341, 0.6062], ["N", 0.5218, 0.0345, 0.5991], ["N", 0.7404, 0.5661, 0.9346], ["Al", 0.6743, 0.1168, 0.519], ["N", 0.3181, 0.226, 0.6916], ["Al", 0.7571, 0.3207, 0.7637], ["O", 0.5799, 0.7855, 0.7546], ["Al", 0.0798, 0.5452, 0.9456], ["Al", 0.4317, 0.5293, 0.7186], ["Al", 0.4655, 0.2699, 0.676], ["O", 0.2573, 0.6332, 0.6144], ["B", 0.905, 0.957, 0.9431], ["O", 0.5537, 0.3926, 0.9257], ["N", 0.1473, 0.0973, 0.9787], ["Al", 0.4029, 0.2098, 0.8163], ["O", 0.9504, 0.2428, 0.9626], ["O", 0.4105, 0.8624, 0.4654], ["B", 0.2568, 0.758, 0.8491], ["N", 0.3665, 0.38, 0.4728], ["O", 0.9256, 0.5874, 0.5983], ["B", 0.2842, 0.1789, 0.5456], ["O", 0.755, 0.0653, 0.5636], ["B", 0.6494, 0.375, 0.5487], ["B", 0.8795, 0.3638, 0.5561], ["O", 0.0821, 0.1906, 0.597], ["N", 0.8994, 0.6808, 0.7705], ["O", 0.7199, 0.6742, 0.4869], ["Al", 0.2671, 0.0291, 0.8334], ["Al", 0.7564, 0.2121, 0.5854], ["Al", 0.3143, 0.7435, 0.6477], ["O", 0.0043, 0.5666, 0.8233], ["Al", 0.4031, 0.4058, 0.5307], ["N", 0.2226, 0.8579, 0.823], ["O", 0.8425, 0.6581, 0.8776], ["Al", 0.4957, 0.1931, 0.583], ["O", 0.703, 0.4348, 0.8568], ["B", 0.9902, 0.2369, 0.6179], ["B", 0.6912, 0.5046, 0.8202], ["N", 0.0131, 0.8032, 0.8496], ["N", 0.2365, 0.8571, 0.6805], ["O", 0.7095, 0.6643, 0.5679], ["O", 0.4853, 0.6989, 0.9594], ["O", 0.0601, 0.8711, 0.7773], ["O", 0.7314, 0.343, 0.7094], ["N", 0.6712, 0.2368, 0.902], ["Al", 0.7377, 0.4102, 0.9132], ["Al", 0.8261, 0.9654, 0.7012], ["O", 0.0013, 0.9739, 0.9208], ["O", 0.5022, 0.4095, 0.6932], ["O", 0.8838, 0.3821, 0.4558], ["N", 0.8745, 0.1606, 0.8606], ["O", 0.7743, 0.1776, 0.4849], ["Al", 0.5858, 0.6376, 0.7706], ["Al", 0.21, 0.5886, 0.7073], ["B", 0.009, 0.7027, 0.6725], ["Al", 0.7558, 0.1019, 0.8915], ["B", 0.1371, 0.0869, 0.5033], ["Al", 0.5201, 0.9466, 0.8567], ["O", 0.1054, 0.2167, 0.9022], ["O", 0.7316, 0.159, 0.6337], ["O", 0.8508, 0.0389, 0.7976], ["O", 0.2788, 0.1904, 0.8486], ["Al", 0.517, 0.7217, 0.9066], ["O", 0.8979, 0.2845, 0.5908], ["B", 0.9123, 0.3615, 0.9553], ["N", 0.101, 0.5674, 0.8903], ["Al", 0.7804, 0.5441, 0.5972], ["Al", 0.9048, 0.6948, 0.8293], ["O", 0.488, 0.2804, 0.6245]]}, "definitions": "The barrier for holes is the channel's valence edge less the insulator's, and that for electrons is the insulator's conduction edge less the channel's. By our own rule, the glass's valence edge passes over one filled level for every 20 anions, which in oxides usually puts it 0.2 to 0.7 eV under the highest, and with nitrogen can put it further. Its conduction edge passes over up to as many empty levels that are spread over fewer than ten atoms.", "notes_on_the_results": {"why_null": "Most of this design's stacks have no gap, so charge can cross their interfaces and pin the line-up. The mean barriers are left null, as are those of each stack with no gap."}, "run_times": ["r²SCAN and HSE06 on the channel's crystal in our DFT code (8 atoms): 44 s on 16 vCPUs (Intel Xeon).", "melt, quench and vibrations of the glass with PET-MAD, 6 runs (138 atoms): 2,844 to 3,070 s each on 4 vCPUs (AMD EPYC).", "r²SCAN relaxation of the glass in our DFT code, 6 runs (138 atoms): 166 to 634 s each on 16 vCPUs (AMD EPYC, Intel Xeon).", "levels of the glass in our DFT code, once with HSE06 and twice with dielectric-dependent PBE0, 6 runs (138 atoms): 172 to 246 s each on 16 vCPUs (AMD EPYC, Intel Xeon).", "melt and quench of the insulator on the channel with PET-MAD, 10 runs (268 atoms): 653 to 1,098 s each on 16 vCPUs (Intel Xeon).", "r²SCAN relaxation of the stack in our DFT code, 10 runs (268 atoms): 313 to 1,030 s each on 16 vCPUs (AMD EPYC, Intel Xeon)."]}